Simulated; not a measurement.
{"formula": "GeNb3S6", "space_group": "P6_3/mcm", "property": "optical response and colour of a metal", "method": {"name": "r²SCAN", "program": "dft", "known_error": "In our tests on 21 metals, its reflectance near 633 nm missed the measured one by 4 percentage points in the median, but by 19 to 28 in copper, TiN and AuAl₂, and in an earlier test by 38 in VN."}, "notes": ["The spectrum is that of independent particles, without local fields or spin–orbit coupling. The free electrons' damping isn't calculated, but taken as 0.1 eV. The transitions between bands are smeared by 0.1 eV, and their lifetimes, which would smooth peaks and dips, are left out.", "A reflectance is a flat surface's at normal incidence, and the colour is that of its mirror reflection in daylight. They and ε are means over polarisations. The film is free-standing and has that mean ε, and the sunlight is AM1.5G. The sphere is far smaller than the wavelength, and a value for a range is a mean over photon energy.", "The lowest plasmon is taken as the first energy at which ε₁ rises through zero with an ε₂ under 2, or under 5 if that zero is sharp. The strongest peak of energy loss can lie far higher."], "values": {"unscreened_plasma_energy_of_free_electrons_eV": 2.33, "least_unscreened_plasma_energy_over_polarisations_eV": 0.75, "polarisation_of_plasmon_and_onset": "across c", "lowest_plasmon_eV": 0.83, "interband_onset_eV": null, "width_of_clear_window_above_plasmon_eV": 0.0, "reflectance_percent": {"450 nm": 38, "550 nm": 40, "633 nm": 40, "650 nm": 39}, "permittivity_at_633_nm": {"ε1": 17, "ε2": 7.4}, "interband_ε2": {"0.5 eV": 6.4, "0.75 eV": 2.4, "1 eV": 1.8, "1.25 eV": 0.97, "1.5 eV": 0.6, "2 eV": 8.1, "3 eV": 11, "5 eV": 14}, "colour_CIELAB": {"L*": 70, "a*": -2, "b*": 2, "C*": 3}, "sunlight_absorbed_by_an_opaque_piece_percent": 65, "daylight_through_a_10_nm_film_percent": 35, "width_of_hyperbolic_range_eV": 0.01, "absorption_of_a_small_sphere_in_water_um2_per_um3": {"400 to 700 nm": 7.5, "700 to 1350 nm": 1.2}, "mean_interband_ε2_from_800_to_2500_nm": 2.0}, "structure": {"cell": {"a": 5.81, "c": 13.557}, "sites": [["Ge", "2b", 0, 0, 0], ["Nb", "2a", 0, 0, 0.25], ["Nb", "4c", "1/3", "2/3", 0.25], ["S", "12k", 0.3339, 0, 0.135]], "relaxed_in": "r²SCAN", "starting_structure": "a measured one from the Crystallography Open Database"}, "ground_state": {"method": "r²SCAN", "program": "dft", "energy_above_hull_meV_per_atom": 0, "magnetic_order": "none"}, "notes_on_the_results": {"notes": ["The free electrons' plasma energy is 2.33 eV (2.8 across c and 0.7 along c). The plasmon is given for light polarised across c, where the crystal conducts best. With the transitions between bands, the lowest plasmon lies at 0.83 eV, where that polarisation's ε₁ rises through zero and ε₂, with the free electrons' part, is 2.7. With such a loss a zero counts only if its width is under a fifth of its energy, and this one's width is 0.15 eV, which depends on the assumed damping. By axis, the lowest plasmons are: 0.83 eV across c and none under 8 eV (a zero at 0.13 eV is too damped) along c.", "Up to 8 eV, the mean ε₂ of the transitions between bands has local peaks of 13 at 3.2 eV and 17 at 4.7 eV. For light polarised across c, the ε₂ of the transitions between bands is already over 1 at 0.3 eV, the lowest energy that is looked at, so no onset is given. But it falls under 1 higher up. Counting only energies below 5 eV, it stays there longest from 0.87 eV, and that stretch ends at 1.62 eV. It is over 1 at the plasmon, so no clear window, in which it would stay under 1, opens there.", "At 633 nm, depending on the polarisation, it reflects 42% across c and 35% along c, a contrast of 6 points by the unrounded values.", "Between 0.5 and 5 eV, a small sphere of it in water absorbs with its most prominent peak at 0.78 eV, where its cross-section for each volume is 13 μm² per μm³ and ε is −1.9 + 3.8i for the polarisation that absorbs most. By 5 eV that cross-section has risen further, to 35. The sphere's plasmon needs ε₁ near −3.5 and a small ε₂.", "From 0.3 eV, the lowest energy that is looked at, to 0.83 eV, ε₁ is negative for one polarisation and positive for another, and that is the widest of several such stretches. But to count as hyperbolic it has to be larger in size than ε₂ in both, and no such range is 0.05 eV wide. Within that stretch it comes nearest at 0.30 eV, where ε is −65 + 28i across c and 17 + 16i along c."]}, "run_times": {"this_property": ["r²SCAN single point with independent-particle optics (20 atoms, 256 k-points, 144 empty bands): 20 min on 16 vCPUs (AMD EPYC)."]}}